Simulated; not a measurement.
{"formula": "BaMg2MnH8", "space_group": "P-3m1", "property": "orbital make-up of the electronic states", "method": {"name": "r²SCAN, with Löwdin's projections of the states", "program": "our DFT code", "known_error": "In our tests on 61 crystals, our DFT code and VASP agreed within 0.05 eV on a centre and 1 point on a share nine times in ten, but another choice of orbitals often changes a share by 10 to 60% of itself, and typically moves a centre by 0.1 eV, or by 0.3 for an early metal's d and 0.7 for a metal's p."}, "notes": ["Our DFT code projects the states on free atoms' orbitals, made orthogonal by Löwdin's method, and our own script averages over energy, so counts and shares are approximate.", "A shell's centre is the mean energy of the middle 80% of its filled states, over all its element's atoms, and its marks are the means around their 10% and 90% points. Its count includes its share of the bonds, so a formally empty shell has one too.", "Energies are from the valence-band top, and states are counted down to −12 eV, or −17 for Ba 5p. A shell may have gaps between its marks, so its centre is a mean and needn't be a level. Weight in a distant band can pull a mark far out, and the centre too.", "The shares of the highest filled and the lowest empty state are means over any states that are degenerate with them. Those within 0.3 eV can differ, since a flatter band nearby can outweigh that state.", "The rest of the states lies in shells that aren't named, such as most elements' outer s, or in no orbital, as between the atoms. Most metals' empty p shells aren't projected on, so their neighbours' counts and shares take in part of that weight.", "The empty d shell of Ba is projected on for the shares, and not for the counts.", "The d shell of Ba is wide enough to take in part of the neighbours' states, so its weight in the filled states can be too high.", "These states are calculated without spin–orbit coupling, which would split Ba 5p.", "The remaining notes are on the crystal's structure and ground state.", "r²SCAN can choose the wrong magnetic order, or give one to a crystal that really has none."], "caution": "The crystal's structure or ground state is in some doubt; see the notes after the results.", "values": {"filled_shells": {"Ba 5p": {"electrons_per_atom": 6.0, "centre_eV": -12.99, "lower_mark_eV": -13.1, "upper_mark_eV": -12.4}, "Mn 3d": {"electrons_per_atom": 6.2, "centre_eV": -1.49, "lower_mark_eV": -4.1, "upper_mark_eV": -0.1}, "H 1s": {"electrons_per_atom": 1.5, "centre_eV": -3.77, "lower_mark_eV": -6.5, "upper_mark_eV": -2.3}}, "shares_within_0.3_eV_of_the_valence_band_top_percent": {"Mn 3d": 86, "H 1s": 4, "Ba 5d": 2, "the rest": 8}, "shares_within_0.3_eV_of_the_conduction_band_bottom_percent": {"Mn 3d": 83, "Ba 5d": 7, "H 1s": 1, "the rest": 9}, "shares_of_the_highest_filled_state_percent": {"Mn 3d": 91, "H 1s": 2, "Ba 5d": 1, "the rest": 6}, "shares_of_the_lowest_empty_state_percent": {"Mn 3d": 79, "Ba 5d": 9, "the rest": 12}}, "structure": {"cell": {"a": 4.636, "c": 6.826}, "sites": [["Ba", "1a", 0, 0, 0], ["Mg", "2d", "1/3", "2/3", 0.3881], ["Mn", "1b", 0, 0, 0.5], ["H", "2d", "1/3", "2/3", 0.108], ["H", "6i", 0.1669, 0.8331, 0.6326]], "relaxed_in": "r²SCAN", "starting_structure": "a calculated one, made by putting other elements into a structure from the Materials Project or the Crystallography Open Database and relaxing it with the learned potential PET-OMat"}, "ground_state": {"method": "r²SCAN", "program": "our DFT code", "energy_above_hull_meV_per_atom": 0, "magnetic_order": "antiferromagnetic"}, "notes_on_the_results": {"notes": ["The highest energy at which Ba 5p holds most of the states is −12.76 eV, and the next band begins 3.75 eV above that.", "The remaining notes are on the crystal's structure and ground state.", "Without a U, the gap in r²SCAN of a compound with moments on an open d shell can be several times too narrow."]}, "run_times": {"this_property": ["Our DFT code, r²SCAN single point with density of states, 2 runs (24 atoms, 144 k-points, 1,352-point k-mesh for the density of states, spin-polarised): 38 s to 2.7 min each on 16 vCPUs.", "Of these, the runs added for the analysis of the shells (methods run: r²SCAN) used 10 vCPU-minutes.", "Of these, the runs added for the analysis of the band edges (methods run: r²SCAN) used 43 vCPU-minutes.", "A calculation may also rest on runs that weren't added for it."]}}